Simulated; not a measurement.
{"formula": "MgH4C4O6", "space_group": "I222", "property": "electric field gradients and quadrupole couplings", "method": {"name": "r²SCAN", "program": "dft", "known_error": "In our tests on 74 crystals, 83 quadrupole couplings of various elements lay typically 10% from the measured ones, and within 25% four times in five, though small ones can be far off."}, "notes": ["The gradients are for atoms at rest. Vzz is the tensor's principal value of largest size. A coupling is the size of eQVzz/h, for the isotope's tabulated quadrupole moment Q (Stone, IAEA, INDC(NDS)-0833, 2021). A site's number counts its element's sites in the structure's order.", "Our tests had no ²H. Where water or a CH₃, NH₃ or NH₄ group turns, a measured coupling is an average, and can be far smaller.", "The remaining notes are on the crystal's structure and ground state.", "Another structure of this formula may hold other molecules, as an isomer does, and then isn't a form of the same compound.", "The gap in r²SCAN is typically 20 to 30% too narrow, by our tests."], "caution": "Some of these results are doubtful; see the notes after them.", "structure": {"cell": {"a": 5.014, "b": 9.224, "c": 11.443}, "sites": [["Mg", "4i", 0, 0, 0.2143], ["H", "8k", 0.1712, 0.3632, 0.0775], ["H", "8k", 0.13, 0.3402, 0.6188], ["C", "8k", 0.0478, 0.2673, 0.0639], ["C", "8k", 0.195, 0.2774, 0.8571], ["O", "8k", 0.192, 0.1372, 0.0895], ["O", "8k", 0.1977, 0.1014, 0.3466], ["O", "8k", 0.2194, 0.3392, 0.3117]], "relaxed_in": "r²SCAN", "starting_structure": "a measured one from the Crystallography Open Database"}, "values": {"sites": {"Mg": {"Vzz_1e21_V_per_m2": -0.76, "asymmetry": 0.69, "Vzz_axis": "at 70° to its shortest bond (to O)", "isotope": "25Mg", "quadrupole_coupling_size_MHz": 3.64, "highest_NQR_line_MHz": 1.02}, "H1": {"Vzz_1e21_V_per_m2": 2.55, "asymmetry": 0.07, "isotope": "2H", "quadrupole_coupling_size_MHz": 0.176, "highest_NQR_line_MHz": 0.135}, "H2": {"Vzz_1e21_V_per_m2": 3.63, "asymmetry": 0.14, "isotope": "2H", "quadrupole_coupling_size_MHz": 0.251, "highest_NQR_line_MHz": 0.197}, "C1": {"Vzz_1e21_V_per_m2": 3.96, "asymmetry": 0.37}, "C2": {"Vzz_1e21_V_per_m2": 4.19, "asymmetry": 0.38}, "O1": {"Vzz_1e21_V_per_m2": -16.1, "asymmetry": 0.97, "isotope": "17O", "quadrupole_coupling_size_MHz": 9.97, "highest_NQR_line_MHz": 2.65}, "O2": {"Vzz_1e21_V_per_m2": -13.0, "asymmetry": 0.54, "isotope": "17O", "quadrupole_coupling_size_MHz": 8.02, "highest_NQR_line_MHz": 2.29}, "O3": {"Vzz_1e21_V_per_m2": -12.2, "asymmetry": 0.64, "isotope": "17O", "quadrupole_coupling_size_MHz": 7.58, "highest_NQR_line_MHz": 2.13}}}, "ground_state": {"method": "r²SCAN", "program": "dft", "energy_above_hull_meV_per_atom": 146, "magnetic_order": "none"}, "notes_on_the_results": {"notes": ["Where the asymmetry is near 1, Vzz's sign and axis say little.", "The remaining notes are on the crystal's structure and ground state.", "Its volume ends 7% smaller than in the measured structure from which it began, which is beyond the usual error.", "Another structure of this formula, a measured one (COD 4504376) in space group C2/c, lies 9 meV per atom below the crystal."]}, "run_times": {"this_property": ["r²SCAN single point with electric field gradients (30 atoms, 160 k-points): 8 s on 16 vCPUs (AMD EPYC)."]}}